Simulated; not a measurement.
{"formula": "Y2TiPt2In3", "space_group": "Amm2", "property": "electric field gradients and quadrupole couplings", "method": {"name": "r²SCAN", "program": "dft", "known_error": "These runs use's own PAW data, which differ from the ground state's."}, "notes": ["The gradients are for atoms at rest. Vzz is the tensor's principal value of largest size. A coupling is the size of eQVzz/h, for the isotope's tabulated quadrupole moment Q (Stone, IAEA, INDC(NDS)-0833, 2021). A site's number counts its element's sites in the structure's order.", "Spin–orbit coupling is left out, which can move the gradients at and beside Pt and In. In our tests it moved some heavy elements' by next to nothing, and Bi's in Bi₂Se₃ by over half.", "We haven't compared a gradient at Pt with measurement, so the known error doesn't cover it."], "caution": "Some of these results are doubtful; see the notes after them.", "structure": {"cell": {"a": 3.444, "b": 13.293, "c": 7.536}, "sites": [["Y", "4d", 0, 0.2111, 0], ["Ti", "2a", 0, 0, 0.3616], ["Pt", "4e", 0.5, 0.1514, 0.2975], ["In", "2b", 0.5, 0, 0.0263], ["In", "4e", 0.5, 0.1112, 0.6702]], "relaxed_in": "r²SCAN", "starting_structure": "a calculated one from the Open Quantum Materials Database"}, "values": {"sites": {"Y": {"Vzz_1e21_V_per_m2": 6.31, "asymmetry": 0.86}, "Ti": {"Vzz_1e21_V_per_m2": 3.33, "asymmetry": 0.39, "isotope": "49Ti", "quadrupole_coupling_size_MHz": 19.9, "highest_NQR_line_MHz": 4.19}, "Pt": {"Vzz_1e21_V_per_m2": 22.9, "asymmetry": 0.4, "Vzz_axis": "along a"}, "In1": {"Vzz_1e21_V_per_m2": -9.95, "asymmetry": 0.9, "isotope": "115In", "quadrupole_coupling_size_MHz": 186, "highest_NQR_line_MHz": 28.8}, "In2": {"Vzz_1e21_V_per_m2": -9.31, "asymmetry": 0.41, "isotope": "115In", "quadrupole_coupling_size_MHz": 174, "highest_NQR_line_MHz": 28.6}}}, "ground_state": {"method": "r²SCAN", "program": "dft", "energy_above_hull_meV_per_atom": 92, "magnetic_order": "none"}, "notes_on_the_results": {"notes": ["By Löwdin's projections in the DFT code, Pt's d orbitals hold 8.99 electrons, and dxy + dx²−y² − (dxz + dyz)/2 − dz² is −0.02, with z along the axis of Vzz. These counts move charge from anions to cations, so they compare only between sites with like neighbours, and to about 0.03 electron. A positive imbalance makes Vzz more positive, but uneven p orbitals, which aren't counted, often outweigh it.", "The gradient at Pt is what is left of large parts that cancel.", "At Y, Ti, In1 and In2, a coarser mesh of k-points may change the gradient by up to a quarter, or by 0.04 × 10²¹ V/m² where it is small.", "Where the asymmetry is near 1, Vzz's sign and axis say little."]}, "run_times": {"this_property": ["r²SCAN single point with electric field gradients (8 atoms, 2,304 k-points): 57 s on 4 vCPUs (AMD EPYC).", "r²SCAN single point with electric field gradients on a coarser k-mesh as a check (8 atoms, 1,200 k-points): 64 s on 4 vCPUs (Intel Xeon).", "r²SCAN single point (8 atoms, 540 k-points): 50 s on 4 vCPUs (AMD EPYC).", "Together these used 11 vCPU-minutes."]}}